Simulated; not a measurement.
{"formula": "Ba2Al7Sn", "space_group": "P-4m2", "property": "orbital make-up of the electronic states", "method": {"name": "r²SCAN, with Löwdin's projections of the states", "program": "our DFT code", "known_error": "In our tests on 61 crystals, our DFT code and VASP agreed within 0.05 eV on a centre and 1 point on a share nine times in ten, but another choice of orbitals often changes a share by 10 to 60% of itself, and typically moves a centre by 0.1 eV, or by 0.3 for an early metal's d and 0.7 for a metal's p."}, "notes": ["Our DFT code projects the states on free atoms' orbitals, made orthogonal by Löwdin's method, and our own script averages over energy, so counts and shares are approximate.", "A shell's centre is the mean energy of the middle 80% of its filled states, over all its element's atoms, and its marks are the means around their 10% and 90% points. Its count includes its share of the bonds, so a formally empty shell has one too.", "Energies are from the Fermi level, and states are counted down to −17 eV. A shell may have gaps between its marks, so its centre is a mean and needn't be a level. Weight in a distant band can pull a mark far out, and the centre too.", "Densities of states are of both spins, and are converged to about 5%, except beside narrow peaks and in dips. Those at the Fermi level are averaged over about 0.1 eV, so beside a steep edge they take in its tail.", "The rest of the states lies in shells that aren't named, such as most elements' outer s, or in no orbital, as between the atoms. Most metals' empty p shells aren't projected on, so their neighbours' counts and shares take in part of that weight.", "The empty d shell of Ba is projected on for the shares, and not for the counts.", "The d shell of Ba is wide enough to take in part of the neighbours' states, so its weight at the Fermi level can be too high.", "These states are calculated without spin–orbit coupling, which would split Ba 5p and Sn 5p."], "structure": {"cell": {"a": 4.689, "c": 11.182}, "sites": [["Ba", "2g", 0, 0.5, 0.2455], ["Al", "1a", 0, 0, 0], ["Al", "1b", 0.5, 0.5, 0], ["Al", "1c", 0.5, 0.5, 0.5], ["Al", "2g", 0, 0.5, 0.6344], ["Al", "2g", 0, 0.5, 0.8739], ["Sn", "1d", 0, 0, 0.5]], "relaxed_in": "r²SCAN", "starting_structure": "a calculated one from the Alexandria database"}, "values": {"filled_shells": {"Ba 5p": {"electrons_per_atom": 5.9, "centre_eV": -13.9, "lower_mark_eV": -14.0, "upper_mark_eV": -12.9}, "Al 3p": {"electrons_per_atom": 2.3, "centre_eV": -3.05, "lower_mark_eV": -7.6, "upper_mark_eV": -0.8}, "Sn 5s": {"electrons_per_atom": 1.4, "centre_eV": -7.71, "lower_mark_eV": -9.8, "upper_mark_eV": -2.3}, "Sn 5p": {"electrons_per_atom": 2.8, "centre_eV": -3.53, "lower_mark_eV": -7.1, "upper_mark_eV": -1.1}}, "states_at_the_fermi_level_per_eV_per_atom": 0.22, "mean_states_per_eV_per_atom_in_ranges_from_the_fermi_level": {"−1.5 to 0 eV": 0.35, "−0.3 to 0 eV": 0.26, "0 to 0.3 eV": 0.24, "0 to 1.5 eV": 0.48}, "shares_at_the_fermi_level_percent": {"Al 3p": 53, "Ba 5d": 19, "Sn 5p": 7, "Sn 5s": 4, "the rest": 17}, "states_at_the_fermi_level_per_eV_per_atom_of_its_element": {"Ba 5d": 0.21, "Al 3p": 0.17, "Sn 5s": 0.079, "Sn 5p": 0.16}}, "ground_state": {"method": "r²SCAN", "program": "our DFT code", "energy_above_hull_meV_per_atom": 29, "magnetic_order": "none"}, "notes_on_the_results": {"notes": ["Within 1.5 eV of the Fermi level the density of states, per eV and atom and averaged over about 0.1 eV, is highest (0.71) at +1.00 eV. Within 1.5 eV of the Fermi level it is lowest (0.21) at −0.50 eV."]}, "run_times": {"this_property": ["Our DFT code, r²SCAN single point with density of states, 2 runs (10 atoms, 256 k-points, 1,176-point k-mesh for the density of states): 18 to 27 s each on 16 vCPUs (AMD EPYC).", "Of these, the runs added for the analysis of the shells (methods run: r²SCAN) used 4.8 vCPU-minutes.", "Of these, the runs added for the analysis of the Fermi level (methods run: r²SCAN) used 7.2 vCPU-minutes.", "A calculation may also rest on runs that weren't added for it."]}}